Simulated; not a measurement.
{"formula": "Cu2CdSnTe0.4S3.6", "space_group": "I-42m", "property": "random alloy", "of": {"alloy": "Cu2CdSn(Te1-xSx)4", "x": 0.9}, "method": {"name": "r²SCAN+rVV10 on a special quasirandom cell of 80 atoms, at 0 K and without the entropy of mixing; the gap is HSE06's without spin–orbit coupling, self-consistent on one k-point, plus what a dense mesh adds in the end members, and with degenerate band edges averaged", "program": "The DFT code, and icet 4.0 for the arrangement", "known_error": "In our tests on 80 compounds of Cu or Ag, HSE06 missed the measured gap by 0.35 eV on average, and was usually too narrow."}, "notes": ["The cell holds only 4 Te atoms, so it is a rough stand-in for a random alloy, above all for the bowing.", "The distances are means over each shared site's 4 nearest atoms."], "values": {"band_gap_eV": 1.0, "band_gap_with_spin_orbit_eV": 1.0, "gap_type": "direct", "valence_top_at": "Γ", "conduction_bottom_at": "Γ", "bowing_at_this_x_eV": 0.51, "bowing_with_spin_orbit_eV": 0.14, "end_members_gaps_in_this_structure_eV": {"Cu2CdSnTe4": 0.71, "Cu2CdSnS4": 1.09}, "mixing_energy_meV_per_atom": 13.4, "interaction_parameter_eV_per_shared_site": 0.297, "formation_energy_eV_per_atom": -0.484, "density_g_per_cm3": 5.02, "volume_Å3_per_atom": 21.67, "volume_above_vegards_law_percent": -0.1, "mean_nearest_neighbour_distances_Å": {"Cu–Te": 2.57, "Cu–S": 2.3, "Cd–Te": 2.77, "Cd–S": 2.54, "Sn–Te": 2.71, "Sn–S": 2.44}}, "structure": {"cell": {"a": 5.62, "c": 10.98}, "sites": [["Cu", "4d", 0, 0.5, 0.25], ["Cd", "2a", 0, 0, 0], ["Sn", "2b", 0, 0, 0.5], [{"Te": 0.1, "S": 0.9}, "8i", 0.2427, 0.2427, 0.3597]], "relaxed_in": "r²SCAN+rVV10", "starting_structure": "one between the relaxed Cu2CdSnTe4 and Cu2CdSnS4, both begun in the structure of Cu2CdSnTe4, which is a calculated one from the Materials Project"}, "ground_state": {"method": "r²SCAN+rVV10", "program": "dft", "energy_above_hull_meV_per_atom": 24}, "notes_on_the_results": {"notes": ["Among measured and predicted phases the hull is of Cu3SnS4 (I-42m), CdS (P6_3mc), SnTe (Fm-3m) and CdTe (F-43m), and lies 11 meV per atom below the end members in this structure, from which the mixing energy is taken.", "The structure is the supercell's average, in Cu2CdSnTe4's symmetry, and the atoms lie up to 0.37 Å from its sites. A learned potential took the relaxation's first steps, and DFT finished it.", "The formation energy is relative to fcc Cu, hcp Cd, grey Sn, orthorhombic S₈ and trigonal Te."]}, "run_times": {"this_property": ["r²SCAN+rVV10 single point, 6 runs (8 atoms): from 6 s (75 k-points, light settings) to 16 s (36 k-points, spin-polarised) on 4 vCPUs (AMD EPYC), summing to 62 s.", "r²SCAN+rVV10 relaxation (8 atoms, 75 k-points, 5 steps): 17 s on 4 vCPUs (AMD EPYC).", "r²SCAN+rVV10 single point with band energies, 3 runs (8 atoms, 5×5×5 k-mesh): from 8 s (bands at 7 k-points) to 16 s (bands at 61 k-points) on 4 vCPUs (AMD EPYC), summing to 35 s.", "r²SCAN+rVV10+SOC single point with band energies (8 atoms, 75 k-points, bands at 8 k-points): 18 s on 16 vCPUs (AMD EPYC).", "r²SCAN+rVV10+SOC single point with density of states (8 atoms, 75 k-points, 600-point k-mesh for the density of states): 4.4 min on 4 vCPUs (Intel Xeon 6975P-C).", "The learned potential PET-MAD, first guess at the structure, which DFT may not use (8 atoms): 10 s on 4 vCPUs (Intel Xeon).", "r²SCAN+rVV10 single point, 7 runs (8 atoms): from 6 s (256 k-points) to 26 s (80 k-points) on 4 vCPUs (AMD EPYC), summing to 93 s.", "r²SCAN+rVV10 relaxation (8 atoms, 147 k-points, 5 steps): 19 s on 4 vCPUs (AMD EPYC).", "r²SCAN+rVV10 relaxation (80 atoms, 2×2×2 k-mesh, 5 steps): 91 s on 16 vCPUs (AMD EPYC).", "r²SCAN+rVV10 single point with band energies, 5 runs (8 atoms): from 8 s (10 k-points, bands at 3 k-points) to 22 s (147 k-points, bands at 90 k-points) on 4 vCPUs (AMD EPYC), summing to 68 s.", "r²SCAN+rVV10 single point with band energies (80 atoms, 1 k-point, bands at 1 k-point): 19 s on 16 vCPUs (AMD EPYC).", "The learned potential PET-MAD, relaxations of the shaken end members, with the choice of their supercell (80 atoms): 51 s on 4 vCPUs (Intel Xeon).", "HSE06 single point with band energies, 4 runs (8 atoms, bands at 3 k-points): from 18 s (75 k-points) to 29 s (5×5×5 k-mesh) on 16 vCPUs (AMD EPYC), summing to 88 s.", "icet and the learned potential PET-MAD, search for a special quasirandom structure, and its relaxation to start DFT from (80 atoms): 41 s on 4 vCPUs (Intel Xeon).", "r²SCAN+rVV10+SOC single point with band energies, 2 runs (8 atoms, 10 k-points, bands at 3 k-points): 17 to 29 s each on 4 vCPUs (AMD EPYC).", "r²SCAN+rVV10+SOC single point with band energies (80 atoms, 1 k-point, bands at 1 k-point): 84 s on 16 vCPUs (AMD EPYC).", "HSE06 single point with unfolded bands (80 atoms, 1 k-point, bands at 1 k-point): 15 min on 16 vCPUs (AMD EPYC).", "Together these used 6.2 vCPU-hours.", "Of these, the runs added for a random alloy's supercell (methods run: r²SCAN+rVV10, a learned potential, HSE06, r²SCAN+rVV10+SOC) used 5.8 vCPU-hours.", "A calculation may also rest on runs that weren't added for it.", "Its runs, timed or not, include those on its pure end members."]}}